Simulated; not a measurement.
{"series": "IrH*, on the clean faces of conductors", "what_changes": "the face", "about": "These values are gathered from the members' own records, and the series may have further members that aren't given here. A pair of members is compared in the methods that have both. The methods disagree on it if two put it in opposite orders, each by more than any stated margin, and it's otherwise too close to tell if one is within that margin. Signs are counted likewise. A percentage is null where the mean size is within the margin. Agreement between methods doesn't show that they're right.", "quantities": [{"quantity": "the energy of Ir(solid) + 0.5 H2(g) → IrH*, in eV", "methods_and_checks": ["Plane-wave PAW DFT. rev-vdW-DF2 made the structures and vibrations, from starts that learned potentials proposed, and r²SCAN+rVV10, optB88-vdW and RPBE are single points on those structures. optB88-vdW is close kin to rev-vdW-DF2, so their agreement shows little, and RPBE has no dispersion, so it binds large fragments too weakly. A star marks what is adsorbed. Each fragment is alone in its cell on a clean face, where a film that grows is crowded and rough. Energies are electronic, with no zero-point energy unless they say so. Against 9 binding energies of H, O and small molecules on Ru, Rh and Ir, derived from measurements, the mean absolute error was 0.33 eV (29% of the mean size) in rev-vdW-DF2, 0.49 (43%) in r²SCAN+rVV10, 0.33 (29%) in optB88-vdW and 0.29 (25%) in RPBE. In rev-vdW-DF2, all of them were too strong. RPBE's error is mostly that of NH₃ and two alkanes, which it binds too weakly or not at all. In rev-vdW-DF2, 7 differences between them of over 0.2 eV (0.61 on average) were 25% off, and 100% had the right sign. So rev-vdW-DF2 missed our pass mark (0.2 eV and 25%, with differences under 50% off and 85% right in sign). Trends between faces are barely tested. No measured case had a halogen, a precursor or a large ligand, or was on Mo or a compound. In all 26 whole reactions that were checked against tabulated enthalpies (of metal halides, carbonyls and RuO₄), all four methods put the way from the gaseous precursor to the film too far uphill, by a mean 1.6 to 1.9 eV a molecule (47% to 57% of the mean size). Their spread doesn't show this error, and how it's shared among the steps is unknown."], "members": [{"member": "Ir(111)", "rev-vdW-DF2": 1.27, "r²SCAN+rVV10": 1.24, "optB88-vdW": 1.21, "RPBE": 1.23}, {"member": "IrAl(110)", "rev-vdW-DF2": 1.18, "r²SCAN+rVV10": 1.2, "optB88-vdW": 1.07, "RPBE": 1.12}, {"member": "IrSi(011)", "rev-vdW-DF2": 0.61, "r²SCAN+rVV10": 0.55, "optB88-vdW": 0.59, "RPBE": 0.6}], "agreement": {"margin": 0.05, "all methods but RPBE": {"on_each_member's_sign": {"agree": 3, "disagree": 0}, "on_each_pair's_order": {"agree": 2, "disagree": 0, "too_close_to_tell": 1}}, "all methods": {"on_each_member's_sign": {"agree": 3, "disagree": 0}, "on_each_pair's_order": {"agree": 2, "disagree": 0, "too_close_to_tell": 1}}, "r²SCAN+rVV10 against rev-vdW-DF2": {"on_each_member's_sign": {"agree": 3, "disagree": 0}, "on_each_pair's_order": {"agree": 2, "disagree": 0, "too_close_to_tell": 1}, "mean_difference": -0.0233, "mean_absolute_difference_as_percent_of_the_mean_size": 3.6, "mean_absolute_difference_in_changes_between_members_as_percent_of_their_mean_size": 12.1}, "optB88-vdW against rev-vdW-DF2": {"on_each_member's_sign": {"agree": 3, "disagree": 0}, "on_each_pair's_order": {"agree": 3, "disagree": 0}, "mean_difference": -0.0633, "mean_absolute_difference_as_percent_of_the_mean_size": 6.2, "mean_absolute_difference_in_changes_between_members_as_percent_of_their_mean_size": 13.6}, "RPBE against rev-vdW-DF2": {"on_each_member's_sign": {"agree": 3, "disagree": 0}, "on_each_pair's_order": {"agree": 3, "disagree": 0}, "mean_difference": -0.0367, "mean_absolute_difference_as_percent_of_the_mean_size": 3.6, "mean_absolute_difference_in_changes_between_members_as_percent_of_their_mean_size": 7.6}}}]}